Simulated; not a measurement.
{"formula": "LuTiSi", "space_group": "P4/nmm", "property": "optical response and colour of a metal", "method": {"name": "r²SCAN", "program": "dft", "known_error": "In our tests on 21 metals, its reflectance near 633 nm missed the measured one by 4 percentage points in the median, but by 19 to 28 in copper, TiN and AuAl₂, and in an earlier test by 38 in VN."}, "notes": ["The spectrum is that of independent particles, without local fields or spin–orbit coupling. The free electrons' damping isn't calculated, but taken as 0.1 eV. The transitions between bands are smeared by 0.1 eV, and their lifetimes, which would smooth peaks and dips, are left out.", "A reflectance is a flat surface's at normal incidence, and the colour is that of its mirror reflection in daylight. They and ε are means over polarisations. The film is free-standing and has that mean ε, and the sunlight is AM1.5G. The sphere is far smaller than the wavelength, and a value for a range is a mean over photon energy. The dip is the lowest clear local minimum from 390 to 750 nm, and its place is only rough.", "These are the figures of the magnetic order that is given, and can change much with that order. The plasma energy and colour can be far off if the moments are false.", "The lowest plasmon is taken as the first energy at which ε₁ rises through zero with an ε₂ under 2, or under 5 if that zero is sharp. The strongest peak of energy loss can lie far higher. Over 8 eV ε₁ often grazes zero, so the plasmon can be many eV wide, and another zero could have counted. Its energy hasn't been tested against measurement.", "The remaining notes are on the crystal's structure and ground state.", "r²SCAN can give a metal moments that are too large, or that the real one lacks, and can choose the wrong order."], "values": {"unscreened_plasma_energy_of_free_electrons_eV": 2.85, "least_unscreened_plasma_energy_over_polarisations_eV": 1.77, "polarisation_of_plasmon_and_onset": "across c", "lowest_plasmon_eV": 16.2, "interband_onset_eV": null, "reflectance_percent": {"450 nm": 52, "550 nm": 49, "633 nm": 46, "650 nm": 44}, "permittivity_at_633_nm": {"ε1": 12, "ε2": 17}, "dip_in_reflectance": {"wavelength_nm": 690, "reflectance_percent": 42}, "interband_ε2": {"0.5 eV": 27, "0.75 eV": 23, "1 eV": 21, "1.25 eV": 23, "1.5 eV": 19, "2 eV": 18, "3 eV": 14, "5 eV": 6.9}, "colour_CIELAB": {"L*": 76, "a*": 0, "b*": -3, "C*": 3}, "sunlight_absorbed_by_an_opaque_piece_percent": 50, "daylight_through_a_10_nm_film_percent": 23, "width_of_hyperbolic_range_eV": 0.0, "absorption_of_a_small_sphere_in_water_um2_per_um3": {"400 to 700 nm": 13, "700 to 1350 nm": 5.7}, "mean_interband_ε2_from_800_to_2500_nm": 22}, "structure": {"origin_choice": 2, "cell": {"a": 3.96, "c": 7.437}, "sites": [["Lu", "2c", 0.25, 0.25, 0.3481], ["Ti", "2a", 0.75, 0.25, 0], ["Si", "2c", 0.25, 0.25, 0.753]], "relaxed_in": "r²SCAN", "starting_structure": "a calculated one from the Materials Project"}, "ground_state": {"method": "r²SCAN", "program": "dft", "energy_above_hull_meV_per_atom": 0, "magnetic_order": "ferromagnetic"}, "notes_on_the_results": {"notes": ["The free electrons' plasma energy is 2.85 eV (3.3 across c and 1.8 along c). The plasmon is given for light polarised across c, where the crystal conducts best. That polarisation's ε₁ first rises through zero at 0.61 eV, but with an ε₂ of 26 that is too damped to count as a plasmon. The lowest zero that is sharp, or has little loss, is the plasmon at 16.20 eV.", "Up to 8 eV, the mean ε₂ of the transitions between bands has local peaks of 26 at 0.5 eV, 21 at 2.2 eV and 9.2 at 7.0 eV. For light polarised across c, the ε₂ of the transitions between bands is already over 1 at 0.3 eV, the lowest energy that is looked at, so no onset is given. A clear window, in which it stays under 1 just above the plasmon, is looked for only where the plasmon lies under 5 eV.", "At 633 nm, depending on the polarisation, it reflects 47% across c and 44% along c, a contrast of 3 points.", "Between 0.5 and 5 eV, a small sphere of it in water absorbs with its most prominent peak at 1.72 eV, where its cross-section for each volume is 8.7 μm² per μm³ and ε is 0.78 + 14i for the polarisation that absorbs most. By 5 eV that cross-section has risen further, to 49. The sphere's plasmon needs ε₁ near −3.5 and a small ε₂.", "From 6.56 eV to 6.95 eV, ε₁ is negative for one polarisation and positive for another, and that is the widest of several such stretches. But to count as hyperbolic it has to be larger in size than ε₂ in both, and no such range is 0.05 eV wide. Within that stretch it comes nearest at 6.80 eV, where ε is 0.51 + 8.1i across c and −0.52 + 8.6i along c."]}, "run_times": {"this_property": ["r²SCAN single point with independent-particle optics (6 atoms, 1,024 k-points, 55 empty bands, spin-polarised): 16 min on 4 vCPUs (AMD EPYC)."]}}